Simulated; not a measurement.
{"formula": "LiTl2VO4", "space_group": "Cmc2_1", "property": "band gap", "method": {"name": "HSE06, without phonons or spin–orbit coupling, but for the values that name the coupling", "program": "dft"}, "notes": ["HSE06's band edges were sought on its k-mesh, at points where the ground state's bands lie at or near their edges, and where its own levels pointed to a narrower gap. So a place that symmetry doesn't fix is usually taken from those bands, and is only rough.", "The change that spin–orbit coupling makes to the gap is from HSE06 made self-consistent with it.", "Coordinates of k are in the reciprocal axes of the conventional cell."], "structure": {"cell": {"a": 5.831, "b": 11.314, "c": 8.041}, "sites": [["Li", "4a", 0, 0.2177, 0], ["Tl", "4a", 0, 0.0524, 0.4633], ["Tl", "4a", 0, 0.3904, 0.3081], ["V", "4a", 0, 0.3163, 0.7074], ["O", "4a", 0, 0.1685, 0.7539], ["O", "4a", 0, 0.3836, 0.8992], ["O", "8b", 0.2368, 0.3543, 0.5929]], "relaxed_in": "r²SCAN", "starting_structure": "a calculated one from the Open Quantum Materials Database"}, "values": {"band_gap_eV": 4.23, "gap_type": "indirect", "valence_top_at": "near k = (0.5, 0, 0)", "conduction_bottom_at": "near k = (0, 0.84, 0)", "least_direct_gap_eV": 4.41, "least_direct_gap_at": "near k = (0.55, 0, 0.3)", "band_gap_with_spin_orbit_eV": 4.05, "least_direct_gap_with_spin_orbit_eV": 4.19}, "ground_state": {"method": "r²SCAN", "program": "dft", "energy_above_hull_meV_per_atom": 44, "band_gap_eV": 3.52, "band_gap_with_spin_orbit_eV": 3.36, "magnetic_order": "none"}, "notes_on_the_results": {"on_the_method": {"known_error": "In our tests on 35 oxides of early transition metals to which it gave over 4 eV, HSE06's gap was always wider than the measured one, mostly an edge of absorption, by 1.0 eV on average."}}, "run_times": {"this_property": ["HSE06 single point with band energies, 2 runs (16 atoms): 17 s (32 k-points, bands at 4 k-points) and 21 s (18 k-points, bands at 5 k-points) on 16 vCPUs (AMD EPYC).", "HSE06+SOC single point with band energies (16 atoms, 18 k-points, bands at 5 k-points): 3.5 min on 16 vCPUs (Intel Xeon).", "Together these used 66 vCPU-minutes."]}}